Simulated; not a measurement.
{"formula": "Ag7Zn2Ga2", "space_group": "Imm2", "property": "Bader charges", "method": {"name": "r²SCAN, with Bader's analysis of the density", "program": "our DFT code", "known_error": "In our tests on over 100 crystals, our DFT code's and VASP's mean charges of an element differed by 0.01 e in the median, and by about 0.3 e at most, in perchlorates, where our DFT code's match a calculation with all the electrons."}, "notes": ["Sites are numbered by element in the order of the structure's list, and are given only where an element's atoms differ by 0.05 e or more.", "A Bader charge is not an oxidation state: in a salt it's usually smaller, and in an alloy it also counts how the atoms share the space.", "Our own script averages the atoms' charges, and gives any maximum of the density on a bond between two like atoms of a non-metal or metalloid to those atoms.", "Electrons between the atoms, as in an electride, count as an atom's unless the density has a maximum there."], "structure": {"cell": {"a": 4.401, "b": 11.564, "c": 7.21}, "sites": [["Ag", "2a", 0, 0, 0], ["Ag", "4d", 0, 0.1383, 0.3248], ["Ag", "4d", 0, 0.3444, 0.5432], ["Ag", "4d", 0, 0.3629, 0.1318], ["Zn", "2a", 0, 0, 0.6255], ["Zn", "2b", 0, 0.5, 0.8254], ["Ga", "4d", 0, 0.2065, 0.8365]], "relaxed_in": "r²SCAN", "starting_structure": "a calculated one from the Alexandria database"}, "values": {"mean_charges_e": {"Ag": -0.15, "Zn": 0.29, "Ga": 0.24}, "charges_of_unlike_sites_e": {"Ag1": -0.12, "Ag2": -0.14, "Ag3": -0.15, "Ag4": -0.19, "Zn1": 0.26, "Zn2": 0.33}, "mean_basin_volumes_Å3": {"Ag": 18.1, "Zn": 13.5, "Ga": 14.8}}, "ground_state": {"method": "r²SCAN", "program": "our DFT code", "energy_above_hull_meV_per_atom": 52, "magnetic_order": "none"}, "run_times": {"this_property": ["Our DFT code, r²SCAN single point with Bader charges (11 atoms, 540 k-points): 1.7 min on 4 vCPUs (Intel Xeon)."]}}